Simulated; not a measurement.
{"title": "Infrared bands before and after a step. Si₂H₆(g) → Si₂H₅* + H*, at the two atoms of one dimer (bare Si and bare Si) on Si₀.₅Ge₀.₅(001)-2×1", "sort": "dissociative adsorption", "process": "epitaxy on Si₀.₅Ge₀.₅ from the vapour, or its doping, pretreatment or contamination", "equation": "Si₂H₆(g) → Si₂H₅* + H*", "surface": "Si₀.₅Ge₀.₅(001)-2×1: rows of dimers, eight to a cell. It is clean. The site is the two atoms of one dimer (Si and Si), which are bare. In the equation, * marks a group on the surface.", "molecules": ["disilane"], "series": [{"series": "dissociative adsorption, as the crystal changes (reaction: Si₂H₆(g) → Si₂H₅* + H*; face: (001)-2×1; cover of the other sites: none; site: the two atoms of one dimer)", "what_changes": "the crystal", "here": "Si₀.₅Ge₀.₅, at the two atoms of one dimer (bare Si and bare Si)"}, {"series": "dissociative adsorption, as the strain changes (reaction: Si₂H₆(g) → Si₂H₅* + H*; crystal: Si₀.₅Ge₀.₅; face: (001)-2×1; cover of the other sites: none; at the two atoms of one dimer (bare Si and bare Si))", "what_changes": "the strain", "here": "none"}, {"series": "dissociative adsorption, as the reaction changes (crystal: Si₀.₅Ge₀.₅; face: (001)-2×1; cover of the other sites: none; at the two atoms of one dimer (bare Si and bare Si))", "what_changes": "the reaction", "here": "Si₂H₆(g) → Si₂H₅* + H*"}], "method": {"structures": "The slab has 7 atomic layers, and was built at the weighted mean of the r²SCAN+rVV10 lattice constants of Si and Ge. Its atoms are in one fixed random arrangement, apart from the site's, and other arrangements would give other values. Its lowest two layers are held, as is the underside's ending of H. The top's reconstruction and cover were chosen, and weren't tested against others. A learned potential (or in a few steps a rule) proposed the step's product, and r²SCAN+rVV10 in our DFT code relaxed it and the surface before the step. Lower forms may exist. The periodic cell is 15.69 by 15.69 Å at 90°, with about 10 Å of vacuum along z. For this record each method relaxed all but the 64 held atoms again, in that same cell, by our quasi-Newton optimiser on VASP's forces, to 0.015 eV/Å unless a doubt says otherwise.", "dft": "Plane-wave PAW DFT in VASP 6.6.1, with a cutoff of 520 eV, the single k-point (0.25, 0.25), Gaussian smearing of 0.02 eV, a dipole correction, and no spin unless a note says so. The slab's Ge has no semicore shells, but for some or all of the atoms that move. A value is r²SCAN+rVV10's unless it names another method.", "vibrations": "Each method's force constants are from central differences of its forces, at ±0.03 Å, or ±0.015 Å for an H on C, N, O, F or another H. Only the atoms whose positions are listed move: the added and the reacting groups, some other groups whose bond to H the step stretches, shortens or turns, and some of the atoms that hold them. The others are held in place, and atoms that a translation of the slab relates share their constants.", "bands": "A band gathers nearby modes with one assignment, and gives their summed intensity and their mean wavenumber, weighted by the intensities of r²SCAN+rVV10's modes. Another method's modes, and those with every moving H replaced by D, are matched by overlap, and left out where that is poor. Modes under 300 cm⁻¹ aren't given, nor the slab's own, nor most that are dark because like groups move out of phase. A band's coupling is the kinetic energy that the held neighbours would have as free masses, as a share of its own. It's stated from 4%, where the band is less sure, and the band is left out from 8%, or from 30% for a ligand's own motion. Some that are given still lie among the slab's own phonons, and would mix with them.", "assignments": "Our code makes the assignments, by each bond's share of the potential energy and the bends' kinetic energies. Shares are rough for bends, and for bonds in a ring or a bridge, so a name with a share under half is unsure too. “On” lists a group's bonded neighbours, and a dash says nothing of a bond's order. Symmetric and antisymmetric compare a bridge's bonds to like atoms, and otherwise the like bonds of the atom that is named first. A force constant is the Cartesian one between the bond's two atoms, along the bond, and not a valence one.", "intensities": "An intensity is the usual double-harmonic one, per mole of cells, for only the named directions of the field. The normal one is from the slope of the whole cell's dipole, so it includes the slab's screening, and is that for a field in the vacuum. That slope is found from the forces in fields of ±0.1 V/Å. The in-plane one sums both directions, from PBEsol's Born charges by perturbation theory, with no dipole correction. These are rough on so few k-points, and what their sum misses zero by is taken off the slab's own heavy atoms. ", "anharmonicity": "“With anharmonicity” is an estimate for stretches of H, which takes each bond as a Morse oscillator whose exponent is from DFT's forces at ±0.06 Å, with one exponent for all of a carbon's H. It's rough for hydrogen-bonded groups."}, "known_errors": ["Against 31 measured bands of groups on semiconductors, r²SCAN+rVV10's wavenumbers (with anharmonicity for stretches of H, and otherwise harmonic) are a median 0.6% off, or 12 cm⁻¹, with 12 too high. 30 are within 6%, and the worst is 7% off. Of 23 differences of 20 cm⁻¹ or more between like bands, 23 have the right sign, and their median error is 30%. That passed our marks, which were a median of 2.5%, nine in ten within 6%, four signs in five, and differences to 50%.", "Intensities weren't checked on surfaces. In 21 measured bands of 8 small gases, r²SCAN+rVV10's are a median 18% off, and lie between 0.7 and 1.6 times the measured ones, which are themselves unsure by 10 to 20%.", "On 10 structures, letting one more shell of atoms move moved the bands above 1200 cm⁻¹ by a median of under 0.1% (at most 0.9%), and moved or split the lower ones by a median 0.7% (at most 7.4%). The former's intensities of over 10 km/mol changed by a median of under 1% (at most 87%).", "On 10 structures, a cutoff of 800 eV with finer grids (or on a metal a finer k-mesh and semicore shells) moved the bands above 1200 cm⁻¹ by a median 0.4% (at most 0.9%), and moved or split the lower ones by a median 0.2% (at most 2.1%). The former's intensities of over 10 km/mol changed by a median 3% (at most 25%).", "Wavenumbers are unscaled, and are for this one structure at rest, with its periodic images moving in phase. Overtones, Fermi resonances, line widths, temperature, other conformers and sites, and coupling to groups that are held are all left out."], "after_the_step": {"moving_atoms": "Si₄H₆", "modes_given": "18 of 30", "bands": [{"assignment": "Si–H stretch of SiH₃ on Si", "at": "Si145", "modes": 2, "harmonic_per_cm": {"r²SCAN+rVV10": 2209, "rev-vdW-DF2": 2136, "PBEsol": 2134}, "range_per_cm": [2201, 2221], "by_field_per_cm": {"normal": 2221, "in_plane": 2203}, "with_anharmonicity_per_cm": 2131, "harmonic_with_D_per_cm": 1595, "normal_intensity_km_per_mol": {"r²SCAN+rVV10": 48, "rev-vdW-DF2": 49, "PBEsol": 39}, "in_plane_intensity_km_per_mol": {"PBEsol": 31}, "bond_Å": {"r²SCAN+rVV10": 1.485, "rev-vdW-DF2": 1.497, "PBEsol": 1.501}, "force_constant_eV_per_Å2": 16.6}, {"assignment": "antisymmetric Si–H stretch of SiH₂ on two Si", "at": "Si146", "modes": 1, "harmonic_per_cm": {"r²SCAN+rVV10": 2191, "rev-vdW-DF2": 2119, "PBEsol": 2131}, "with_anharmonicity_per_cm": 2113, "harmonic_with_D_per_cm": 1579, "normal_intensity_km_per_mol": {"r²SCAN+rVV10": 0.5, "rev-vdW-DF2": 0.5, "PBEsol": 0.3}, "in_plane_intensity_km_per_mol": {"PBEsol": 120}, "bond_Å": {"r²SCAN+rVV10": 1.489, "rev-vdW-DF2": 1.501, "PBEsol": 1.503}, "force_constant_eV_per_Å2": 16.4}, {"assignment": "symmetric Si–H stretch of SiH₂ on two Si", "at": "Si146", "modes": 1, "harmonic_per_cm": {"r²SCAN+rVV10": 2179, "rev-vdW-DF2": 2106, "PBEsol": 2114}, "with_anharmonicity_per_cm": 2100, "harmonic_with_D_per_cm": 1559, "normal_intensity_km_per_mol": {"r²SCAN+rVV10": 19, "rev-vdW-DF2": 20, "PBEsol": 17}, "in_plane_intensity_km_per_mol": {"PBEsol": 18}, "bond_Å": {"r²SCAN+rVV10": 1.489, "rev-vdW-DF2": 1.501, "PBEsol": 1.503}, "force_constant_eV_per_Å2": 16.4}, {"assignment": "Si–H stretch of SiH₃ on Si", "at": "Si145", "modes": 1, "harmonic_per_cm": {"r²SCAN+rVV10": 2157, "rev-vdW-DF2": 2086, "PBEsol": 2051}, "with_anharmonicity_per_cm": 2076, "harmonic_with_D_per_cm": 1544, "normal_intensity_km_per_mol": {"r²SCAN+rVV10": 13, "rev-vdW-DF2": 12, "PBEsol": 11}, "in_plane_intensity_km_per_mol": {"PBEsol": 220}, "bond_Å": {"r²SCAN+rVV10": 1.492, "rev-vdW-DF2": 1.503, "PBEsol": 1.511}, "force_constant_eV_per_Å2": 15.7}, {"assignment": "Si–H stretch of SiH on two Ge and Si", "at": "Si12", "modes": 1, "harmonic_per_cm": {"r²SCAN+rVV10": 2154, "rev-vdW-DF2": 2069, "PBEsol": 2085}, "with_anharmonicity_per_cm": 2074, "harmonic_with_D_per_cm": 1549, "normal_intensity_km_per_mol": {"r²SCAN+rVV10": 8.9, "rev-vdW-DF2": 9.8, "PBEsol": 8.4}, "in_plane_intensity_km_per_mol": {"PBEsol": 12}, "bond_Å": {"r²SCAN+rVV10": 1.493, "rev-vdW-DF2": 1.507, "PBEsol": 1.508}, "force_constant_eV_per_Å2": 16.1}, {"assignment": "antisymmetric deformation of SiH₃ on Si", "at": "Si145", "modes": 2, "harmonic_per_cm": {"r²SCAN+rVV10": 932, "rev-vdW-DF2": 898, "PBEsol": 875}, "range_per_cm": [930, 935], "harmonic_with_D_per_cm": 670, "normal_intensity_km_per_mol": {"r²SCAN+rVV10": 55, "rev-vdW-DF2": 51, "PBEsol": 51}, "in_plane_intensity_km_per_mol": {"PBEsol": 44}}, {"assignment": "scissor of SiH₂ on two Si", "at": "Si146", "share_percent": 78, "mixed_with": "antisymmetric deformation of SiH₃ on Si (17%)", "modes": 1, "harmonic_per_cm": {"r²SCAN+rVV10": 907, "rev-vdW-DF2": 875, "PBEsol": 854}, "harmonic_with_D_per_cm": 655, "normal_intensity_km_per_mol": {"r²SCAN+rVV10": 5.2, "rev-vdW-DF2": 4.4, "PBEsol": 1.1}, "in_plane_intensity_km_per_mol": {"PBEsol": 2.1}}, {"assignment": "umbrella of SiH₃ on Si", "at": "Si145", "modes": 1, "harmonic_per_cm": {"r²SCAN+rVV10": 855, "rev-vdW-DF2": 827, "PBEsol": 798}, "harmonic_with_D_per_cm": 637, "normal_intensity_km_per_mol": {"r²SCAN+rVV10": 0.5, "rev-vdW-DF2": 1.3, "PBEsol": 1.6}, "in_plane_intensity_km_per_mol": {"PBEsol": 490}}, {"assignment": "wag of SiH₂ on two Si", "at": "Si146", "share_percent": 52, "mixed_with": "twist of SiH₂ on two Si (22%); rock of SiH₃ on Si (19%)", "modes": 1, "harmonic_per_cm": {"r²SCAN+rVV10": 682, "rev-vdW-DF2": 657, "PBEsol": 642}, "normal_intensity_km_per_mol": {"r²SCAN+rVV10": 12, "rev-vdW-DF2": 10, "PBEsol": 2.0}, "in_plane_intensity_km_per_mol": {"PBEsol": 140}}, {"assignment": "twist of SiH₂ on two Si", "at": "Si146", "share_percent": 43, "mixed_with": "wag of SiH₂ on two Si (30%); rock of SiH₃ on Si (21%)", "modes": 1, "harmonic_per_cm": {"r²SCAN+rVV10": 678, "rev-vdW-DF2": 648, "PBEsol": 635}, "harmonic_with_D_per_cm": 497, "normal_intensity_km_per_mol": {"r²SCAN+rVV10": 6.8, "rev-vdW-DF2": 7.6, "PBEsol": 11}, "in_plane_intensity_km_per_mol": {"PBEsol": 590}}, {"assignment": "bend of SiH on two Ge and Si", "at": "Si12", "modes": 2, "harmonic_per_cm": {"r²SCAN+rVV10": 618, "rev-vdW-DF2": 582, "PBEsol": 575}, "harmonic_with_D_per_cm": 463, "normal_intensity_km_per_mol": {"r²SCAN+rVV10": 0.2, "rev-vdW-DF2": 0.2, "PBEsol": 0.1}, "in_plane_intensity_km_per_mol": {"PBEsol": 720}}, {"assignment": "rock of SiH₃ on Si", "at": "Si145", "share_percent": 53, "modes": 2, "harmonic_per_cm": {"r²SCAN+rVV10": 516, "rev-vdW-DF2": 494, "PBEsol": 482}, "range_per_cm": [498, 518], "by_field_per_cm": {"normal": 498, "in_plane": 518}, "harmonic_with_D_per_cm": 409, "normal_intensity_km_per_mol": {"r²SCAN+rVV10": 7.5, "rev-vdW-DF2": 7.1, "PBEsol": 6.3}, "in_plane_intensity_km_per_mol": {"PBEsol": 130}}, {"assignment": "Si–Si stretch of SiH₂ on two Si", "at": "Si146", "share_percent": 52, "mixed_with": "Si–Si stretch of SiH₃ on Si (30%)", "modes": 1, "harmonic_per_cm": {"r²SCAN+rVV10": 473, "rev-vdW-DF2": 455, "PBEsol": 459}, "harmonic_with_D_per_cm": 430, "normal_intensity_km_per_mol": {"r²SCAN+rVV10": 0.2, "rev-vdW-DF2": 0.3, "PBEsol": 0.3}, "in_plane_intensity_km_per_mol": {"PBEsol": 7.5}, "bond_Å": {"r²SCAN+rVV10": 2.335, "rev-vdW-DF2": 2.347, "PBEsol": 2.34}, "force_constant_eV_per_Å2": 8.9}, {"assignment": "Si–Si stretch of SiH₃ on Si", "at": "Si145", "share_percent": 51, "mixed_with": "motion of the slab's own bonds (40%)", "modes": 1, "harmonic_per_cm": {"r²SCAN+rVV10": 414, "rev-vdW-DF2": 400, "PBEsol": 403}, "harmonic_with_D_per_cm": 391, "normal_intensity_km_per_mol": {"r²SCAN+rVV10": 0.0, "rev-vdW-DF2": 0.0, "PBEsol": 0.1}, "in_plane_intensity_km_per_mol": {"PBEsol": 0.4}, "bond_Å": {"r²SCAN+rVV10": 2.336, "rev-vdW-DF2": 2.347, "PBEsol": 2.342}, "force_constant_eV_per_Å2": 9.5}], "agreement": "rev-vdW-DF2's wavenumbers lie a mean 3.8% below r²SCAN+rVV10's, and it agrees on the order of 21 of 21 pairs of bands 20 to 200 cm⁻¹ apart. PBEsol's wavenumbers lie a mean 4.8% below r²SCAN+rVV10's, and it agrees on the order of 21 of 21 pairs of bands 20 to 200 cm⁻¹ apart.", "positions_Å": "Si11 8.71 7.96 13.95; Si12 11.10 7.90 13.91; Si145 5.61 7.58 16.23; Si146 7.90 8.04 16.14; H147 11.59 7.97 15.32; H148 8.19 9.38 16.72; H149 8.62 7.01 16.95; H150 4.85 8.56 15.40; H151 5.37 6.23 15.66; H152 5.08 7.62 17.62"}, "difference_spectrum": {"about": "r²SCAN+rVV10's harmonic spectrum of the moving groups alone, after the step less before, for a field along the normal, with Gaussian lines 20 cm⁻¹ wide at half height. These are its largest peaks above 1000 cm⁻¹ that come from the bands given, each as the km/mol of one line of the same height. A band that only shifts makes a loss beside a gain, though one of the two can be too low or too weak to be listed. Gases aren't included. Nor are any groups that were held, whose intensities can change by as much or more, as an adsorbate screens or turns them.", "peaks": [{"per_cm": 2221, "gain": 48, "mostly": "Si–H stretch of SiH₃ on Si"}, {"per_cm": 2178, "gain": 19, "mostly": "symmetric Si–H stretch of SiH₂ on two Si"}, {"per_cm": 2156, "gain": 22, "mostly": "Si–H stretch of SiH₃ on Si"}]}, "notes": ["No bands were calculated before the step, where the reacting site has only bare atoms."], "run_times": ["r²SCAN+rVV10 relaxation in VASP, after a rough warm-up in PBEsol (152 atoms): 1,363 s on 32 vCPUs (AMD EPYC).", "r²SCAN+rVV10 force constants and dipole derivatives by finite differences in VASP, after a rough warm-up in PBEsol, 3 runs (152 atoms): 7,170 to 10,477 s each on 32 vCPUs (AMD EPYC, Intel Xeon).", "r²SCAN+rVV10 forces in two fields along the normal in VASP, after a rough warm-up in PBEsol (152 atoms): 978 s on 32 vCPUs (AMD EPYC).", "rev-vdW-DF2 relaxation in VASP, after a rough warm-up in PBEsol (152 atoms): 2,967 s on 16 vCPUs (Intel Xeon).", "rev-vdW-DF2 force constants and dipole derivatives by finite differences in VASP, after a rough warm-up in PBEsol, 2 runs (152 atoms): 6,705 to 20,556 s each on 16 vCPUs (AMD EPYC).", "rev-vdW-DF2 forces in two fields along the normal in VASP, after a rough warm-up in PBEsol (152 atoms): 1,339 s on 16 vCPUs (AMD EPYC).", "PBEsol relaxation in VASP, after a rough warm-up in PBEsol (152 atoms): 1,175 s on 16 vCPUs (Intel Xeon).", "PBEsol force constants and dipole derivatives by finite differences in VASP, after a rough warm-up in PBEsol, 2 runs (152 atoms): 6,762 to 8,347 s each on 16 vCPUs (AMD EPYC).", "PBEsol Born charges by perturbation theory in VASP, after a rough warm-up in PBEsol (152 atoms): 3,375 s on 16 vCPUs (AMD EPYC).", "PBEsol forces in two fields along the normal in VASP, after a rough warm-up in PBEsol (152 atoms): 695 s on 16 vCPUs (AMD EPYC)."]}